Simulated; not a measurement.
{"formula": "Ba2Zn4Al3Sn", "space_group": "P-4m2", "property": "electric field gradients and quadrupole couplings", "method": {"name": "r²SCAN", "program": "dft", "known_error": "In our tests on 74 crystals, 83 quadrupole couplings of various elements lay typically 10% from the measured ones, and within 25% four times in five, though small ones can be far off."}, "notes": ["The gradients are for atoms at rest. Vzz is the tensor's principal value of largest size. A coupling is the size of eQVzz/h, for the isotope's tabulated quadrupole moment Q (Stone, IAEA, INDC(NDS)-0833, 2021). A site's number counts its element's sites in the structure's order.", "Spin–orbit coupling is left out, which can move the gradients at and beside Sn. In our tests it moved some heavy elements' by next to nothing, and Bi's in Bi₂Se₃ by over half."], "caution": "Some of these results are doubtful; see the notes after them.", "values": {"sites": {"Ba": {"Vzz_1e21_V_per_m2": 3.45, "asymmetry": 0.76, "isotope": "137Ba", "quadrupole_coupling_size_MHz": 19.7, "highest_NQR_line_MHz": 10.7}, "Zn1": {"Vzz_1e21_V_per_m2": -2.98, "asymmetry": 0.0, "isotope": "67Zn", "quadrupole_coupling_size_MHz": 8.8, "highest_NQR_line_MHz": 2.64}, "Zn2": {"Vzz_1e21_V_per_m2": -2.54, "asymmetry": 0.0, "isotope": "67Zn", "quadrupole_coupling_size_MHz": 7.5, "highest_NQR_line_MHz": 2.25}, "Zn3": {"Vzz_1e21_V_per_m2": -1.46, "asymmetry": 0.97, "isotope": "67Zn", "quadrupole_coupling_size_MHz": 4.32, "highest_NQR_line_MHz": 1.15}, "Al1": {"Vzz_1e21_V_per_m2": -2.53, "asymmetry": 0.0, "Vzz_axis": "along c", "isotope": "27Al", "quadrupole_coupling_size_MHz": 8.97, "highest_NQR_line_MHz": 2.69}, "Al2": {"Vzz_1e21_V_per_m2": 0.31, "asymmetry": 0.15, "Vzz_axis": "along c (towards a neighbouring Zn)", "isotope": "27Al", "quadrupole_coupling_size_MHz": 1.1, "highest_NQR_line_MHz": 0.328}, "Sn": {"Vzz_1e21_V_per_m2": -14.1, "asymmetry": 0.0}}}, "structure": {"cell": {"a": 4.554, "c": 11.189}, "sites": [["Ba", "2g", 0, 0.5, 0.2435], ["Zn", "1a", 0, 0, 0], ["Zn", "1b", 0.5, 0.5, 0], ["Zn", "2g", 0, 0.5, 0.6419], ["Al", "1c", 0.5, 0.5, 0.5], ["Al", "2g", 0, 0.5, 0.8801], ["Sn", "1d", 0, 0, 0.5]], "relaxed_in": "r²SCAN", "starting_structure": "a calculated one from the Alexandria database"}, "ground_state": {"method": "r²SCAN", "program": "dft", "energy_above_hull_meV_per_atom": 74, "magnetic_order": "none"}, "notes_on_the_results": {"notes": ["At Al2, a coarser mesh of k-points changes the gradient by 14%.", "By Löwdin's projections, Al1's p orbital along the axis of Vzz holds 0.97 electrons, and the two across it 0.72 each on average; Al2's p orbital along the axis of Vzz holds 0.94 electrons, and the two across it 0.94 each on average. These counts move charge from anions to cations, so they compare only between sites with like neighbours, and to about 0.03 electron. In our tests such counts followed large changes of a gradient, but not always those of about 10%.", "At Ba, Zn1, Zn2, Zn3 and Sn, a coarser mesh of k-points may change the gradient by up to a quarter, or by 0.04 × 10²¹ V/m² where it is small.", "Where the asymmetry is near 1, Vzz's sign and axis say little."]}, "run_times": {"this_property": ["r²SCAN single point with electric field gradients (10 atoms, 1,620 k-points): 24 s on 16 vCPUs (AMD EPYC).", "r²SCAN single point with electric field gradients (10 atoms, 784 k-points): 53 s on 4 vCPUs (Intel Xeon).", "r²SCAN single point (10 atoms, 384 k-points): 28 s on 4 vCPUs (AMD EPYC).", "Together these used 12 vCPU-minutes."]}}